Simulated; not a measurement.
{"formula": "K2SrCeTe4", "space_group": "P2/m", "property": "band gap", "method": {"name": "HSE06, without phonons or spin–orbit coupling, but for the values that name the coupling", "program": "dft", "known_error": "In our three tests on gaps that end in an empty f level, HSE06 without spin–orbit coupling lay 0 to 1.1 eV above the measured optical gap."}, "notes": ["The change that spin–orbit coupling makes to the gap is from HSE06 made self-consistent with it.", "Coordinates of k are in the reciprocal axes of the conventional cell.", "The remaining notes are on the crystal's structure and ground state.", "r²SCAN leaves the 4f electron of trivalent Ce at the Fermi level, which can make an insulator a metal. A partly filled 4f shell has several states in r²SCAN, and a calculation can end in one that is up to 0.1 eV per atom above the lowest."], "caution": "The crystal's structure or ground state is in some doubt; see the notes after the results.", "structure": {"cell": {"a": 8.055, "b": 4.659, "c": 8.475, "beta": 108.25}, "sites": [["K", "1a", 0, 0, 0], ["K", "1e", 0.5, 0.5, 0], ["Sr", "1f", 0, 0.5, 0.5], ["Ce", "1g", 0.5, 0, 0.5], ["Te", "2m", 0.2608, 0, 0.7191], ["Te", "2n", 0.2786, 0.5, 0.2864]], "relaxed_in": "r²SCAN+rVV10", "starting_structure": "a calculated one from the Alexandria database"}, "values": {"band_gap_eV": 1.15, "gap_type": "indirect", "valence_top_at": "Γ", "conduction_bottom_at": "zone-boundary point k = (0.5, 0.5, 0)", "least_direct_gap_eV": 1.41, "least_direct_gap_at": "zone-boundary point k = (0.5, 0, −0.5)", "band_gap_with_spin_orbit_eV": 0.87, "least_direct_gap_with_spin_orbit_eV": 1.14}, "ground_state": {"method": "r²SCAN+rVV10", "program": "dft", "energy_above_hull_meV_per_atom": 43, "band_gap_eV": 0.58, "band_gap_with_spin_orbit_eV": 0.39, "magnetic_order": "none"}, "notes_on_the_results": {"notes": ["The remaining notes are on the crystal's structure and ground state.", "Its Ce comes out tetravalent, with no moment, which is doubtful in a compound without N, O, F or Cl: in our tests Ce was trivalent in all 30 such compounds that had a gap and a measured structure, though most of their formulas ask for that. So the real crystal, if it exists, may have moments on Ce, and then a narrower gap or none, whatever the method's usual error."]}, "run_times": {"this_property": ["HSE06 single point with band energies, 2 runs (8 atoms): 34 s (12 k-points, bands at 3 k-points) and 4.2 min (54 k-points, bands at 7 k-points) on 16 vCPUs (Intel Xeon).", "HSE06+SOC single point with band energies (8 atoms, 12 k-points, bands at 3 k-points): 3.9 min on 16 vCPUs (Intel Xeon).", "Together these used 2.3 vCPU-hours."]}}